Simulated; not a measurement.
{"formula": "LaPt2B2C", "space_group": "I4/mmm", "property": "surface energy and work function", "of": {"face": "(1 0 1)", "termination": "half a plane of La, with Pt at 0.91 Å beneath it as cut"}, "method": {"name": "r²SCAN on a slab", "program": "dft", "known_error": "In our r²SCAN tests, work functions were 0.2 eV too low on average and up to 0.7 (37 faces of 16 crystals), and five elements' mean surface energies within 21% of measurement; compounds' are untested."}, "notes": ["The surface stress is rough: in our test on one face of a metal, it went from 0.8 to 1.9 N/m with the mesh and the thickness.", "The cut leaves half of one plane on each side, and a face that ends in a whole plane can have very different values.", "The cut breaks 18.0 La–Pt (3.32 Å), 9.0 La–C (2.75 Å), 9.0 La–La (3.88 Å), 9.0 Pt–B (2.28 Å) and 9.0 Pt–Pt (2.75 Å) bonds per nm², besides 22.5 La–B (3.12 to 3.89 Å) contacts, for the two new faces together.", "The slab is bare and stoichiometric. A learned potential (PET-OMat) chose its cut and starting positions, from which r²SCAN relaxed it. A reconstruction may have been missed, and no other thickness was tried.", "The values leave out spin–orbit coupling."], "structure": {"cell": {"a": 3.883, "c": 10.751}, "sites": [["La", "2a", 0, 0, 0], ["Pt", "4d", 0, 0.5, 0.25], ["B", "4e", 0, 0, 0.3619], ["C", "2b", 0, 0, 0.5]], "relaxed_in": "r²SCAN", "starting_structure": "a calculated one from the Materials Project", "slab": {"atoms": 48, "thickness_A": 14.6, "surface_cell": {"a": 6.04, "b": 7.77, "gamma": 71.2}}}, "values": {"surface_energy_J_per_m2": 1.54, "work_function_eV": 2.5, "tensile_surface_stress_averaged_over_directions_N_per_m": 2.3, "outer_atoms_move_out_from_slab_middle_A": {"La": -0.18}}, "ground_state": {"method": "r²SCAN", "program": "dft", "energy_above_hull_meV_per_atom": 20, "magnetic_order": "none"}, "run_times": {"this_property": ["The learned potential PET-OMat, first guess at the structure, which DFT may not use (6 atoms): 10 s on 4 vCPUs (AMD EPYC).", "The learned potential PET-OMat, screening and relaxations of candidate slabs, 3 runs (at most 112 atoms): from 36 s (1 face) to 5.0 min (12 faces) on 16 vCPUs (AMD EPYC), summing to 6.6 min.", "r²SCAN relaxation in a fixed cell, 4 runs (cell with vacuum): from 17 s (18 atoms, 100 k-points, 6 steps) to 68 s (48 atoms, 30 k-points, 7 steps) on 16 vCPUs (AMD EPYC), summing to 2.8 min.", "r²SCAN single point, 6 runs: from 18 s (12 atoms, 1,300 k-points) to 77 s (48 atoms, 63 k-points, cell with vacuum) on 16 vCPUs (AMD EPYC), summing to 3.7 min.", "r²SCAN single point, 2 runs (6 atoms): 43 s (2,548 k-points) and 82 s (2,430 k-points) on 4 vCPUs (AMD EPYC).", "Together these used 3.6 vCPU-hours.", "These runs were for 4 cuts of its faces together."]}}